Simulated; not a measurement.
{"formula": "Na3NiPd3O8", "space_group": "C2/m", "property": "relaxed structure and formation energy", "method": {"name": "r²SCAN+U (U = 2.4 eV on Ni)", "program": "dft", "known_error": "On oxides and halides with a U in our tests, it missed measured formation enthalpies by 0.03 eV per atom and volumes by 1% on average. Its competing phases and elements may have used any of our builds. Put on one zero, their energies agreed within 0.13 meV per atom in nine of ten, but about one magnetic run in fifty ended in another state."}, "notes": ["A learned potential took the relaxation's first steps, and DFT finished it. No distortion of lower symmetry was looked for, except any that an order of spins or orbitals brings, so the crystal may be unstable against one.", "The hull is built from a list of measured and predicted phases of these elements, in the same method. Most of those were relaxed by a learned potential and then loosely by DFT, which in a few left the potential's cell as it was.", "The energies of the metals with a U, and of O₂, F₂ and Cl₂, each have a shift that is fitted to measured formation enthalpies.", "A label such as Na1 counts that element's sites, in the structure's order.", "The formation energy is relative to bcc Na, Ni's fitted energy, fcc Pd (ferromagnetic in r²SCAN, unlike the real metal; the moments lower that metal by about 10 meV per Pd atom) and O₂'s fitted energy.", "Our list of phases has no other structure of this formula, so none was compared.", "Its gap is called direct or indirect in the zone of the magnetic cell, which is twice as large as the crystal's primitive cell and folds its bands.", "r²SCAN+U can choose the wrong magnetic order, or give one to a crystal that really has none."], "caution": "Some of these results are doubtful; see the notes after them.", "structure": {"cell": {"a": 10.783, "b": 6.048, "c": 6.322, "beta": 122.88}, "sites": [["Na", "2a", 0, 0, 0], ["Na", "4e", 0.25, 0.25, 0], ["Ni", "2c", 0, 0, 0.5], ["Pd", "2d", 0, 0.5, 0.5], ["Pd", "4f", 0.25, 0.25, 0.5], ["O", "4i", 0.2315, 0, 0.695], ["O", "4i", 0.247, 0, 0.2852], ["O", "8j", 0.0264, 0.2531, 0.3111]], "relaxed_in": "r²SCAN+U (U = 2.4 eV on Ni)", "before_relaxation": {"source": "a calculated one from the Alexandria database", "space_group": "C2/m", "cell": {"a": 10.958, "b": 6.141, "c": 6.424, "beta": 122.94}, "sites": [["Na", "2a", 0, 0, 0], ["Na", "4e", 0.25, 0.25, 0], ["Ni", "2c", 0, 0, 0.5], ["Pd", "2d", 0, 0.5, 0.5], ["Pd", "4f", 0.25, 0.25, 0.5], ["O", "4i", 0.2305, 0, 0.6944], ["O", "4i", 0.248, 0, 0.2867], ["O", "8j", 0.0261, 0.2526, 0.3122]]}}, "values": {"formation_energy_eV_per_atom": -1.104, "energy_above_hull_meV_per_atom": 66, "band_gap_eV": 0.7, "gap_is_direct": false, "least_direct_gap_eV": 0.72, "density_g_per_cm3": 5.51, "volume_Å3_per_atom": 11.54, "magnetic_order": "antiferromagnetic", "kind_of_order_is_decided_in_this_method": true, "net_moment_μB_per_formula_unit": 0.0, "dimensions_of_bonding": 3, "is_polar": false, "nearest_neighbours_Å": {"Pd–O": 2.02, "Ni–O": 2.05, "Na–O": 2.26}, "neighbours": {"Na1": "6 O (2 at 2.26 and 4 at 2.38 Å) [NaO₆ octahedron, angles 77 to 103°]", "Na2": "6 O (4 at 2.37 and 2 at 2.53 Å) [NaO₆ octahedron, angles 80 to 100°]", "Ni": "6 O (4 at 2.05 and 2 at 2.10 Å) [NiO₆ octahedron, angles 81 to 99°]", "Pd1": "6 O (4 at 2.03 and 2 at 2.29 Å)", "Pd2": "6 O (2 at 2.02 and 4 at 2.03 Å) [PdO₆ octahedron, angles 83 to 97°]", "O1 and O3": "2 Pd at 2.03 Å, 1 Ni at 2.05 to 2.10 Å and 2 Na at 2.37 to 2.53 Å", "O2": "3 Pd (2 at 2.02 and 1 at 2.29 Å, the nearest two 97° apart) and 3 Na (1 at 2.26 and 2 at 2.37 Å)"}, "shortest_distances_of_other_pairs_Å": {"Na–Na": 3.02, "Ni–Pd": 3.02, "Pd–Pd": 3.02, "Na–Ni": 3.16, "Na–Pd": 3.16}, "lowest_mixture_of_other_formulas": [{"formula": "Na2NiPd2O6", "space_group": "C2/m", "share_of_atoms": 0.733, "formation_energy_eV_per_atom": -1.167, "structure_is_from": "Alexandria"}, {"formula": "Na2PdO3", "space_group": "Fddd", "share_of_atoms": 0.16, "formation_energy_eV_per_atom": -1.326, "structure_is_by_analogy": true}, {"formula": "NaPd3O4", "space_group": "Pm-3n", "share_of_atoms": 0.107, "formation_energy_eV_per_atom": -0.965, "structure_is_from": "the Materials Project"}], "energy_above_that_mixture_meV_per_atom": 66}, "notes_on_the_results": {"notes": ["Through its 6 O, each Na shares edges with 4 Na, 2 Ni and 4 Pd, and corners with 6 Pd. Through its 6 O, Ni shares edges with 6 Na and 6 Pd. Through its 6 O, each Pd shares edges with 4 Na, 2 Ni and 4 Pd, and corners with 6 Na.", "Occupations of the d shells' natural orbitals, out of 1 for each spin, with U = 2.4 eV on Ni: Ni, majority 1.00 × 3, 0.99 × 2 and minority 0.99 × 3, 0.18, 0.16.", "The crystal has moments on Pd, which has no U, and in our tests on such compounds the gap in r²SCAN+U was typically a third of HSE06's."]}, "run_times": {"relaxation_and_ground_state": ["The learned potential PET-OMat, first guess at the structure, which DFT may not use (15 atoms): 10 s on 4 vCPUs (AMD EPYC).", "r²SCAN+U single point, 5 runs (15 atoms): from 13 s (72 k-points, spin-polarised, light settings) to 17 s (4×4×4 k-mesh, spin-polarised, light settings) on 4 vCPUs (Intel Xeon), summing to 76 s.", "r²SCAN+U single point, 10 runs (spin-polarised): from 12 s (30 atoms, 32 k-points, light settings) to 47 s (30 atoms, 108 k-points) on 16 vCPUs (Intel Xeon), summing to 3.8 min.", "r²SCAN+U relaxation (15 atoms, 120 k-points, spin-polarised, 6 steps): 12 s on 16 vCPUs (AMD EPYC).", "r²SCAN+U single point with band energies, 3 runs (30 atoms, 108 k-points, spin-polarised): from 45 s (bands at 35 k-points) to 2.0 min (bands at 141 k-points) on 16 vCPUs (Intel Xeon), summing to 3.7 min.", "Together these used 2.1 vCPU-hours."]}}